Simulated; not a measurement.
{"formula": "CaAg2Ge2", "space_group": "I4/mmm", "property": "phonon-limited electrical resistivity", "method": {"name": "Harmonic phonons and their coupling to the electrons by linear response in r²SCAN, without spin–orbit coupling, and then the Boltzmann equation, whose result our own script scales to the converged plasma energy", "program": "dft", "known_error": "In our tests it gave 0.35 to 1.6 times the measured resistivities of 37 compounds, and typically 0.85 times."}, "notes": ["The mesh of phonons stands for a supercell 12 Å wide. The electrons' smearing of 0.4 eV, with which the phonons were calculated, can hide a weak charge-density wave. For the sums over the Fermi surface, the phonons and their coupling were interpolated onto a much denser mesh.", "The resistivity that is given without an axis is the inverse of the conductivity's mean over directions, the mean free path is a mean too, and the plasma energy a root mean square.", "In our tests on 20 superconductors, λ in r²SCAN was typically 1.5 times the value inferred from experiment."], "caution": "Some of these results are doubtful; see the notes after them.", "structure": {"cell": {"a": 4.323, "c": 10.895}, "sites": [["Ca", "2a", 0, 0, 0], ["Ag", "4d", 0, 0.5, 0.25], ["Ge", "4e", 0, 0, 0.3901]], "relaxed_in": "r²SCAN", "starting_structure": "a measured one from the Crystallography Open Database"}, "values": {"resistivity_300K_microohm_cm": 12, "resistivity_by_axis_300K_microohm_cm": {"a": 14, "c": 8.5}, "resistivity_rise_300K_percent_per_K": 0.35, "resistivity_77K_microohm_cm": 2.1, "resistivity_of_8nm_wire_along_best_of_three_axes_300K_microohm_cm": 22, "current_weighted_mean_free_path_300K_nm": 14, "drude_lifetime_300K_fs": 14, "electronic_thermal_conductivity_by_wiedemann_franz_300K_W_per_m_K": 63, "plasma_energy_eV": 5.4, "plasma_energy_by_axis_eV": {"a": 4.9, "c": 6.2}, "root_mean_square_fermi_speed_1e6_m_per_s": 0.92, "states_of_both_spins_at_fermi_level_per_eV_per_atom": 0.27, "electron_phonon_coupling_lambda": 0.3, "transport_electron_phonon_coupling": 0.29, "phonon_energy_below_which_half_of_the_transport_coupling_lies_meV": 16, "phonon_energy_below_which_half_of_the_resistivity_at_77K_lies_meV": 10}, "ground_state": {"method": "r²SCAN", "program": "dft", "energy_above_hull_meV_per_atom": 14, "magnetic_order": "none"}, "notes_on_the_results": {"notes": ["In μΩ cm, the resistivity is 1207 times the transport coupling, λ_tr, over the square of the plasma energy in eV, times 0.97 for how fully 300 K excites the phonons, and times 0.99 for the rest: the current favours the states that scatter least, and the bands change within kT of the Fermi level. The rise with temperature and the value at 77 K are by Ziman's formula, which at 77 K lay 10 to 80% above the full Boltzmann equation in our tests.", "The wire is a square one along c, the best of three directions at right angles, whose walls scatter every electron diffusely. Wires in other directions may differ: in our two tests on cubic metals, they gave up to 7% more in NiAl, and about twice as much in ReO₃.", "The mean free path isn't scaled to the converged plasma energy, and its convergence with the mesh for the Fermi surface wasn't checked. With an eighth of the points on the mesh for the Fermi surface, the resistivity comes out within 1%, and the wire's differs by under 1%. The full mesh's density of states is within 3% of the converged one. The phonons' own mesh wasn't refined. At q = (0.5, 0, 0.5) in the reciprocal axes of the cell that is given, where a distortion would double the primitive cell, the phonons are merely interpolated, so an instability there could be missed."]}, "run_times": {"this_property": ["r²SCAN single point, 2 runs (5 atoms): 8 s (128 k-points) and 17 s (864 k-points) on 4 vCPUs (Intel Xeon).", "r²SCAN relaxation (5 atoms, 400 k-points, 5 steps): 23 s on 4 vCPUs (Intel Xeon).", "r²SCAN DFPT electron–phonon coupling with its ground state, Boltzmann resistivity and Eliashberg equations (5 atoms, 432 k-points, 16-point q-mesh, 8,192-point fine k- and q-mesh): 26 min on 60 vCPUs (Intel Xeon).", "Together these used 26 vCPU-hours."]}}